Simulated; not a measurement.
{"formula": "Sc4P2Se", "space_group": "R-3m", "property": "plasma frequency and Fermi velocity", "method": {"name": "r²SCAN", "program": "The DFT code and BoltzTraP2 26.3.1", "known_error": "In our tests on 28 metals, its plasma frequencies missed the measured ones by 13% in the median and were mostly too high, most of all in the magnets Fe and FeSn, at 1.7 and 2.6 times the measured."}, "notes": ["BoltzTraP2 interpolated the bands from 564 irreducible k-points. The sums over the Fermi surface are at 300 K, without spin–orbit coupling. The plasma frequency is Drude's, unscreened. All electrons are taken to have one mean free path λ, which isn't calculated. Correlations that make electrons heavier are left out.", "These are the figures of the magnetic order that is given, and can change much with that order.", "The remaining notes are on the crystal's structure and ground state.", "r²SCAN can give a metal moments that are too large, or that the real one lacks, and can choose the wrong order."], "structure": {"cell": {"a": 3.73, "c": 36.287}, "sites": [["Sc", "6c", 0, 0, 0.1282], ["Sc", "6c", 0, 0, 0.2853], ["P", "6c", 0, 0, 0.4213], ["Se", "3a", 0, 0, 0]], "relaxed_in": "r²SCAN", "starting_structure": "a calculated one from the Alexandria database"}, "values": {"plasma_frequency_eV": 2.53, "rms_fermi_velocity_1e5_m_per_s": 3.36, "resistivity_times_mean_free_path_1e-16_ohm_m2": 27.2, "lowest_plasma_frequency_eV": 1.66, "highest_plasma_frequency_eV": 2.87, "resistivity_times_mean_free_path_along_best_axis_1e-16_ohm_m2": 21.2, "resistivity_times_mean_free_path_along_worst_axis_1e-16_ohm_m2": 62.9}, "ground_state": {"method": "r²SCAN", "program": "dft", "energy_above_hull_meV_per_atom": 71, "magnetic_order": "antiferromagnetic"}, "notes_on_the_results": {"notes": ["The plasma frequency is 2.87 eV in the ab plane and 1.66 along c, with a root mean square of 2.53. On their own k-mesh, these sums have 0.45 states per eV and atom at the Fermi level.", "The resistivity times λ is 21.2 × 10⁻¹⁶ Ω m² in the ab plane and 62.9 along c, with a harmonic mean of 27.2."]}, "run_times": {"this_property": ["r²SCAN single point with band energies, 7 runs (14 atoms, 392 k-points, spin-polarised): from 23 s (bands at 80 k-points) to 67 s (bands at 320 k-points) on 16 vCPUs, summing to 6.0 min.", "BoltzTraP2, band interpolation and Boltzmann transport, 4 runs (14 atoms): from 3 s (8 bands, 40 irreducible k-points) to 6 s (10 bands, 564 irreducible k-points) on 4 vCPUs (AMD EPYC), summing to 18 s.", "Together these used 96 vCPU-minutes."]}}